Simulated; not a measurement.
{"formula": "C9H9BrN2O4", "space_group": "P-1", "property": "relaxed structure and formation energy", "method": {"name": "r²SCAN+rVV10", "program": "dft", "known_error": "On molecular and organic crystals with hydrogen in our tests, none with a Hubbard U, it put 14 formation energies 0.1 eV per atom below their measured enthalpies, and made volumes 5% too small, on average. Its competing phases and elements may have used any of our builds. Put on one zero, their energies agreed within 0.13 meV per atom in nine of ten, but about one magnetic run in fifty ended in another state."}, "notes": ["The hull is built from a list of measured and predicted phases of these elements, in the same method. Most of those were relaxed by a learned potential and then loosely by DFT, which in a few left the potential's cell as it was.", "The formation energy leaves out zero-point energy, which matters with so much hydrogen, and in our tests those of compounds rich in N–H bonds lay 0.06 to 0.19 eV per atom below their measured enthalpies.", "The cohesive energy is relative to free atoms, and not to free molecules.", "An organic compound can lie far above the hull and still keep, since its bonds change only over high barriers.", "The groups are judged by their atoms' distances, and leave out bonds to metals.", "A label such as C1 counts that element's sites, in the structure's order.", "The formation energy is relative to graphite, H₂ molecules, O₂ molecules, N₂ molecules and solid Br₂.", "Our list of phases has no other structure of this formula, so none was compared.", "In a crystal of molecules, the gap in r²SCAN+rVV10 was typically 35 to 45% narrower than by G₀W₀ in our tests."], "structure": {"cell": {"a": 5.613, "b": 9.448, "c": 10.088, "alpha": 82.72, "beta": 75.85, "gamma": 86.72}, "sites": [["C", "2i", 0.0614, 0.0823, 0.1224], ["C", "2i", 0.0897, 0.4072, 0.2924], ["C", "2i", 0.1165, 0.293, 0.5341], ["C", "2i", 0.1421, 0.716, 0.3852], ["C", "2i", 0.1654, 0.2798, 0.9443], ["C", "2i", 0.1792, 0.8603, 0.8424], ["C", "2i", 0.212, 0.3431, 0.4023], ["C", "2i", 0.2315, 0.1519, 0.0173], ["C", "2i", 0.2411, 0.7358, 0.9127], ["H", "2i", 0.1095, 0.9827, 0.1773], ["H", "2i", 0.1243, 0.579, 0.075], ["H", "2i", 0.2449, 0.2541, 0.5959], ["H", "2i", 0.2512, 0.6276, 0.5461], ["H", "2i", 0.267, 0.4382, 0.7847], ["H", "2i", 0.4107, 0.3405, 0.3675], ["H", "2i", 0.4186, 0.1114, 0.9864], ["H", "2i", 0.4211, 0.6831, 0.8903], ["H", "2i", 0.4948, 0.3082, 0.8082], ["O", "2i", 0.1442, 0.5773, 0.6807], ["O", "2i", 0.1847, 0.7652, 0.2628], ["O", "2i", 0.2274, 0.4457, 0.1772], ["O", "2i", 0.3219, 0.67, 0.4423], ["N", "2i", 0.0696, 0.6696, 0.0168], ["N", "2i", 0.323, 0.3513, 0.8421], ["Br", "2i", 0.414, 0.9577, 0.6978]], "relaxed_in": "r²SCAN+rVV10", "before_relaxation": {"source": "a measured one from the Crystallography Open Database", "space_group": "P-1", "cell": {"a": 5.743, "b": 9.587, "c": 10.303, "alpha": 80.45, "beta": 74.17, "gamma": 85.12}, "sites": [["C", "2i", 0.0555, 0.0827, 0.119], ["C", "2i", 0.093, 0.4001, 0.2934], ["C", "2i", 0.1147, 0.2945, 0.5372], ["C", "2i", 0.1434, 0.7186, 0.3822], ["C", "2i", 0.1594, 0.2849, 0.9435], ["C", "2i", 0.1851, 0.8612, 0.8467], ["C", "2i", 0.2119, 0.342, 0.4049], ["C", "2i", 0.225, 0.1551, 0.0163], ["C", "2i", 0.2458, 0.7359, 0.9158], ["H", "2i", 0.0979, 0.9971, 0.1659], ["H", "2i", 0.119, 0.587, 0.0621], ["H", "2i", 0.2271, 0.2647, 0.5872], ["H", "2i", 0.2489, 0.6584, 0.5288], ["H", "2i", 0.269, 0.431, 0.7973], ["H", "2i", 0.3803, 0.3384, 0.378], ["H", "2i", 0.3842, 0.1194, 0.9938], ["H", "2i", 0.4038, 0.6983, 0.8931], ["H", "2i", 0.456, 0.327, 0.817], ["O", "2i", 0.1383, 0.591, 0.6805], ["O", "2i", 0.188, 0.7619, 0.259], ["O", "2i", 0.2299, 0.4395, 0.1785], ["O", "2i", 0.3174, 0.6826, 0.4416], ["N", "2i", 0.0736, 0.6659, 0.0186], ["N", "2i", 0.317, 0.3583, 0.8423], ["Br", "2i", 0.42, 0.9623, 0.7059]]}}, "values": {"formation_energy_eV_per_atom": -0.371, "energy_above_hull_meV_per_atom": 242, "cohesive_energy_eV_per_atom": 4.89, "band_gap_eV": 2.52, "gap_is_direct": false, "least_direct_gap_eV": 2.53, "density_g_per_cm3": 1.87, "volume_Å3_per_atom": 10.29, "magnetic_order": "none", "covalent_groups_of_non_metals_per_formula_unit": {"C5H6BrN2": 1, "C4H3O4": 1}, "dimensions_of_bonding": 0, "is_polar": false, "nearest_neighbours_Å": {"H–N": 1.02, "H–O": 1.06, "C–H": 1.08, "C–O": 1.23, "C–N": 1.32, "C–C": 1.34, "C–Br": 1.89}, "neighbours": {"C1, C3, C7 and C8": "1 H at 1.08 to 1.09 Å and 2 C at 1.34 to 1.49 Å (C–C–C 119 to 131°)", "C2 and C4": "2 O at 1.23 to 1.31 Å (121 to 124° apart) and 1 C at 1.48 to 1.49 Å", "C5": "2 N at 1.32 and 1.36 Å and 1 C at 1.41 Å", "C6": "2 C at 1.37 and 1.41 Å (120° apart) and 1 Br at 1.89 Å", "C9": "1 H at 1.09 Å, 1 N at 1.35 Å and 1 C at 1.37 Å (N–C–C 119°)", "H1, H3, H6, H7 and H8": "1 C at 1.08 to 1.09 Å", "H2": "1 N at 1.05 Å, facing 1 O at 1.69 Å (N–H···O 174°)", "H4": "2 O at 1.06 and 1.38 Å (176° apart)", "H5 and H9": "1 N at 1.02 Å, facing 1 O at 1.79 to 1.89 Å (N–H···O 174 to 177°)", "O1": "1 C at 1.28 Å and 1 H at 1.38 Å", "O2 and O3": "1 C at 1.23 to 1.25 Å", "O4": "1 H at 1.06 Å and 1 C at 1.31 Å", "N1": "1 H at 1.05 Å and 2 C at 1.35 and 1.36 Å (C–N–C 123°)", "N2": "2 H at 1.02 Å (119° apart) and 1 C at 1.32 Å", "Br": "1 C at 1.89 Å"}, "lowest_mixture_of_other_formulas": [{"formula": "NH4HCO3", "space_group": "Pccn", "share_of_atoms": 0.4, "formation_energy_eV_per_atom": -0.965, "structure_is_from": "the Materials Project"}, {"formula": "C", "share_of_atoms": 0.3}, {"formula": "NH4Br", "space_group": "P-43m", "share_of_atoms": 0.24, "formation_energy_eV_per_atom": -0.6, "structure_is_from": "the Materials Project"}, {"formula": "CO2", "space_group": "Pa-3", "share_of_atoms": 0.06, "formation_energy_eV_per_atom": -1.384, "structure_is_from": "the Materials Project"}], "energy_above_that_mixture_meV_per_atom": 242}, "measured": ["Measured at 100 K: a = 5.743 Å, b = 9.587 Å, c = 10.303 Å, α = 80.45°, β = 74.17° and γ = 85.12° (Hemamalini and Fun, Acta Crystallographica E, 2010; COD 2227306). The relaxed volume is 4.3% smaller. In the measured cell, the relaxed fractional coordinates put every atom but H within 0.14 Å of its measured place, and every H within 0.32 Å. A measured place of H is often rough, above all where it was found with X-rays, which hardly see H and put it too near the atom that it is bonded to."], "notes_on_the_results": {"notes": ["DFT reaches this structure both by itself and after a learned potential has taken the relaxation's first steps. No distortion of lower symmetry was looked for, except any that an order of spins or orbitals brings, so the crystal may be unstable against one.", "The strongest bonds, judged by their lengths, form separate C₅H₆N₂Br and C₄H₃O₄ groups, and the shortest contact between those is H–O at 1.69 Å. Between atoms other than H it is O–N at 2.74 Å.", "No moments survive from a start with parallel spins.", "The band gap is indirect, from the zone-boundary point k = (0.5, 0.5, 0) to the zone-boundary point k = (0.5, 0, 0). The least direct gap lies at the zone-boundary point k = (0.5, 0.5, 0). Here k is in the reciprocal axes of the conventional cell."]}, "run_times": {"relaxation_and_ground_state": ["The learned potential PET-MAD, first guess at the structure, which DFT may not use (50 atoms): 39 s on 4 vCPUs (AMD EPYC).", "r²SCAN+rVV10 single point, 2 runs (50 atoms, 20 k-points, spin-polarised): 10 s each on 16 vCPUs (AMD EPYC).", "r²SCAN+rVV10 relaxation, 5 runs (50 atoms): from 10 s (12 k-points, 11 steps) to 39 s (20 k-points, 17 steps) on 16 vCPUs (AMD EPYC), summing to 2.0 min.", "r²SCAN+rVV10 single point with band energies, 2 runs (50 atoms, 20 k-points): 10 s (bands at 29 k-points) and 19 s (bands at 88 k-points) on 16 vCPUs (AMD EPYC).", "Together these used 47 vCPU-minutes."]}}